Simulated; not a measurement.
{"formula": "BiNbO4", "space_group": "Pnna", "property": "the electronic and static permittivities, Born charges and optical vibrations at Γ", "method": {"name": "the dielectric response, starting from the crystal as relaxed in HSE06", "program": "our DFT code", "run_in": "HSE06", "by_quantity": ["birefringence: HSE06, of the electrons alone, at long wavelengths; in size", "refractive index: HSE06, of the electrons alone, at long wavelengths"], "in_general": "Perturbation theory gives the electronic permittivity and, except in most magnets, the Born charges. Where it can't take the ground state's functional, another stands in. Harmonic vibrations give the ions' part. Against measurements, r²SCAN's electronic permittivity was typically 5% off (HSE06's 2%), at worst 31% high or 66% low, and the top frequency 3%. Across 120 crystals, r²SCAN's static permittivity was typically 4% off below 20, and 21% above. Our DFT code gives the electrons' response and force constants. A repeat uses VASP. Our own scripts take slopes where runs give only forces or Berry phases, impose symmetry and sum rules, find the modes, and apply Gonze and Lee's formulas.", "caveats": ["Our DFT code calculated the response to a field and the vibrations at Γ by perturbation theory in HSE06, for the relaxed crystal. The force constants come from a coarser k-mesh than usual, and are corrected by the change that r²SCAN shows between the two. The field's k-mesh was a little too coarse. So the response is corrected by two thirds of the change that r²SCAN shows from that mesh to a converged one, since HSE06's electronic permittivity changed by about that share in our tests.", "Those differ slightly, which adds to the error of any difference between the runs, and can by itself fail a check."]}, "structure": {"cell": {"a": 5.707, "b": 11.725, "c": 5.015}, "sites": [["Bi", "4c", 0.25, 0, 0.2133], ["Nb", "4d", 0.6493, 0.25, 0.25], ["O", "8e", 0.0825, 0.0982, 0.9118], ["O", "8e", 0.1469, 0.696, 0.0037]], "relaxed_in": "HSE06", "starting_structure": "a measured one from the Crystallography Open Database"}, "values": {"electronic_permittivity": 5.06, "static_permittivity": 49.2, "refractive_index": 2.25, "birefringence": 0.056, "lowest_optical_vibration_at_Γ_in_cm⁻¹": 32, "highest_vibration_at_Γ_without_the_longitudinal_shift_in_cm⁻¹": 908, "highest_vibration_at_Γ_with_the_longitudinal_shift_in_cm⁻¹": 908}, "notes_on_the_results": {"notes": ["Our DFT code calculated the response to a field and the vibrations at Γ by perturbation theory in HSE06, for the relaxed crystal. The force constants come from a coarser k-mesh than usual, and are corrected by the change that r²SCAN shows between the two. The field's k-mesh was a little too coarse. So the response is corrected by two thirds of the change that r²SCAN shows from that mesh to a converged one, since HSE06's electronic permittivity changed by about that share in our tests. Uncorrected, its mean is 4.94.", "Electronic permittivity ε∞, with the ions held: 4.95 along a, 5.20 along b and 5.04 along c, with a mean of 5.06. Well below the gap and above the vibrations, the mean gives a refractive index of 2.250, and the birefringence is 0.056.", "Born charges in e, as means over directions: Bi +4.41 (principal values +3.87, +4.26 and +5.09), Nb +7.10 (principal values +6.50, +7.13 and +7.67), O1 −2.86 (principal values −4.67, −2.90 and −1.02), O2 −2.89 (principal values −5.40, −2.05 and −1.22).", "Static permittivity, with the ions free and the cell held: 20.8 along a, 101 along b and 25.7 along c, with a mean of 49.2. Of the 44.1 that the ions add to the mean, 12.7 comes from the vibration at 32 cm⁻¹ (kinetic energy 73% Bi and 26% O), 11.1 from that at 109 cm⁻¹ (67% O and 25% Bi) and 4.66 from that at 104 cm⁻¹ (65% O and 28% Bi). The polar vibrations' mean frequency, weighted by what each adds and taken over inverse squares, is 56 cm⁻¹.", "Optical vibrations at Γ, without the longitudinal shift, run from 32 to 908 cm⁻¹, and number 69. The lowest one's kinetic energy is 73% Bi and 26% O, and the highest one's 97% O. With the field that a long polar wave brings, the polar vibrations reach 809 cm⁻¹ at most, so the highest frequency is still the 908 of one that isn't polar."]}, "run_times": {"this_calculation": ["Our DFT code, HSE06 DFPT Γ-point phonons with their ground state (24 atoms, 18 k-points): 4.3 min on 32 vCPUs (AMD EPYC).", "Our DFT code, r²SCAN DFPT Γ-point phonons with their ground state, 2 runs (24 atoms): 32 s (18 k-points) and 46 s (24 k-points) on 16 vCPUs (Intel Xeon).", "Our DFT code, HSE06 single point (24 atoms, 8 k-points): 14 s on 16 vCPUs (AMD EPYC).", "Our DFT code, HSE06 DFPT permittivity and Born charges with their ground state (24 atoms, 8 k-points): 9.6 min on 16 vCPUs (AMD EPYC).", "Our DFT code, r²SCAN DFPT permittivity and Born charges with their ground state (24 atoms, 8 k-points): 55 s on 16 vCPUs (AMD EPYC).", "Our DFT code, r²SCAN DFPT permittivity and Born charges with their ground state (24 atoms, 24 k-points, 24-point k-mesh for the density and further k-points of its own for the field's response): 34 s on 16 vCPUs (AMD EPYC).", "Together these used 5.7 vCPU-hours."]}}